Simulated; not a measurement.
{"formula": "Sr2Cu2ZnO2S2", "space_group": "I4/mmm", "property": "large polarons", "method": {"name": "r²SCAN, by Fröhlich's model and Feynman's solution of it, from the band masses, the Born charges and the vibrations at Γ", "program": "dft", "known_error": "In our tests on six simple semiconductors and halides, the electrons' coupling lay within 20% of the value that follows from measurements in five (listed by Devreese, arXiv:cond-mat/0004497) and was half of it in CuCl (whose measured phonon we took from memory), and holes, edges of d or f bands and compounds of Pb, Bi or Po weren't tested."}, "notes": ["Masses are in electron masses, at the polar phonons' energy from each band edge, and α is the Fröhlich coupling. The model leaves out short-range forces, which can trap a carrier whatever its α.", "Here k is in the reciprocal vectors of the cell that is given.", "The remaining notes are on the crystal's structure and ground state.", "r²SCAN puts Cu's and Ag's filled d levels too high, so such a compound's gap is typically 0.6 to 1.1 eV too narrow, and can close."], "caution": "Some of these results are doubtful; see the notes after them.", "values": {"electron_frohlich_coupling": 1.08, "electron_polaron_binding_meV": 40, "electron_polaron_mass_m_e": 0.28, "hole_frohlich_coupling": null, "hole_polaron_binding_meV": null, "hole_polaron_mass_m_e": null, "mean_longitudinal_polar_phonon_meV": 37}, "structure": {"cell": {"a": 3.99, "c": 17.769}, "sites": [["Sr", "4e", 0, 0, 0.4081], ["Cu", "4d", 0, 0.5, 0.25], ["Zn", "2a", 0, 0, 0], ["O", "4c", 0, 0.5, 0], ["S", "4e", 0, 0, 0.1737]], "relaxed_in": "r²SCAN", "starting_structure": "a calculated one from the Materials Project"}, "ground_state": {"method": "r²SCAN", "program": "dft", "energy_above_hull_meV_per_atom": 76, "magnetic_order": "none"}, "notes_on_the_results": {"notes": ["ε∞ is 5.92 and ε₀ is 18.7, and 1/ε∞ − 1/ε₀, as a mean over directions, is 0.114. The longitudinal polar modes that screen most lie between 25 and 53 meV.", "Electrons, at Γ: the conductivity mass is 0.23, and α uses ⟨√m⟩² = 0.23. Summed over the polar modes, α is 1.08, and with a mean phonon of 37 meV the length √(ħ/2mω) is 21.2 Å. The polaron is bound by 40.2 meV, and its mass is 0.28.", "Holes, at the zone-boundary point k = (0.5, 0.5, 0.5): by our interpolation, one of their bands is flat, or curves the other way, in some direction, so no mass is given, and the model isn't applied.", "Each band within 0.12 eV of an edge is calculated out to 0.4 Å⁻¹ from it, and interpolated smoothly between the calculated directions. The conductivity mass is from the carriers' mean squared speed in those bands, by Boltzmann's weights. Their kT is set to two fifths of the phonons' energy, so that a parabolic band's current would be carried at that energy.", "For the coupling and the range of masses, a band is taken as a parabola in each direction, which understates α and the polaron's mass where it flattens further out. Where it doesn't reach the phonons' energy, the parabola is fitted where it comes nearest to that, and is rough. In the coupling, a split-off band counts by its Boltzmann factor at 300 K, or is left out if it's over 0.04 eV away and flat in some direction. A polaron's mass is the conductivity mass times the factor that Feynman's whole solution gives for the ellipsoid that best fits its band.", "With so narrow a calculated gap, ε∞ and a light band's mass can be far off, and the polarons' values with them."]}, "run_times": {"this_property": ["r²SCAN DFPT Γ-point phonons, permittivity and Born charges with their ground state (9 atoms, 100 k-points, further k-points of its own for the field's response): 16 s on 16 vCPUs (AMD EPYC).", "r²SCAN single point with band energies, 3 runs (9 atoms, 64 k-points): from 9 s (bands at 49 k-points) to 19 s (bands at 169 k-points) on 4 vCPUs, summing to 38 s.", "Together these used 6.8 vCPU-minutes."]}}